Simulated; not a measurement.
{"formula": "SmMnO3", "space_group": "Pnma", "property": "band gap", "method": {"name": "HSE06, without phonons or spin–orbit coupling", "program": "our DFT code", "known_error": "In our tests on 44 magnetic insulators of 3d metals, HSE06 missed the measured gap, mostly an edge of absorption, by 0.7 eV on average, and was usually too wide."}, "notes": ["HSE06's band edges were sought on its k-mesh, at points where the ground state's bands lie at or near their edges, and where its own levels pointed to a narrower gap. So a place that symmetry doesn't fix is usually taken from those bands, and is only rough.", "Real 4f levels can lie within the gap, and absorb light below it.", "HSE06 can hold up moments and open a false gap in a compound that is really a metal, as many with one d electron or a mixed valence are.", "Coordinates of k are in the reciprocal axes of the conventional cell.", "The remaining notes are on the crystal's structure and ground state.", "Sm is calculated as trivalent, with its 4f electrons held in the core, so their moment and levels are left out. Its PAW file is pslibrary's, regenerated with an added f projector that was set by agreement with VASP.", "Sm's empty 4f level may really lie below the conduction band, and narrow the gap.", "r²SCAN+U can choose the wrong magnetic order, or give one to a crystal that really has none."], "values": {"band_gap_eV": 1.73, "gap_type": "direct", "valence_top_at": "near k = (0, 0, 0.13)", "conduction_bottom_at": "near k = (0, 0, 0.13)", "least_direct_gap_eV": 1.73, "sizes_of_the_largest_moments_within_atomic_spheres_μB": {"Mn": 3.33}}, "structure": {"cell": {"a": 5.867, "b": 7.503, "c": 5.365}, "sites": [["Sm", "4c", 0.0781, 0.25, 0.4833], ["Mn", "4a", 0, 0, 0], ["O", "4c", 0.4709, 0.25, 0.6004], ["O", "8d", 0.1785, 0.5492, 0.7087]], "relaxed_in": "r²SCAN+U (U = 1.7 eV on Mn)", "starting_structure": "a measured one from the Crystallography Open Database"}, "ground_state": {"method": "r²SCAN+U", "program": "our DFT code", "energy_above_hull_meV_per_atom": 0, "band_gap_eV": 0.38, "magnetic_order_without_4f_moments": "ferromagnetic"}, "notes_on_the_results": {"notes": ["Both edges belong to the majority spin.", "The conduction bands are as low at Γ, to within 0.01 eV.", "The remaining notes are on the crystal's structure and ground state.", "The gap depends on the magnetic order: on the k-points of the final runs in r²SCAN+U, an order with opposed spins at +4.5 meV per Mn has a gap about 1.0 eV wider than the given order's."]}, "run_times": {"this_property": ["Our DFT code, HSE06 single point with band energies (20 atoms, 36 k-points, bands at 7 k-points, spin-polarised): 6.9 min on 16 vCPUs (AMD EPYC)."]}}